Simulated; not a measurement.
{"formula": "SrDyIO6", "space_group": "P-31c", "property": "refractive index and optical absorption", "method": {"name": "r²SCAN by independent particles, moved to HSE06's gap, without excitons, local fields, phonons or spin–orbit coupling", "program": "our DFT code", "known_error": "We have no test with 4f electrons held in the core, and in our tests on 54 other crystals with direct gaps over 1.2 eV, it missed the refractive index measured below the gap by 3% on average."}, "notes": ["If p, d or f levels of I form a band edge, spin–orbit coupling mixes them, which can brighten a weak or forbidden transition, though not one that parity forbids, and can shrink the spread between polarisations. The 4f electrons of Dy are held in the core, so every transition from or to them is missing, and the real crystal can absorb light below these onsets.", "The remaining notes are on the crystal's structure and ground state.", "Dy is calculated as trivalent, with its 4f electrons held in the core, so their moment and levels are left out. Its PAW file is pslibrary's, regenerated with an added f projector that was set by agreement with VASP.", "The gap in r²SCAN is usually too narrow, but the 4f levels that are left out, above all Pr's and Tb's, can really lie inside a wide gap, and make the real one narrower still.", "The ground state's values with spin–orbit coupling are our DFT code's without it, plus the changes that VASP finds in r²SCAN, since our DFT code can't add it with our PAW files that hold 4f electrons in the core."], "values": {"refractive_index_at_long_wavelengths": 1.78, "electronic_permittivity": 3.16, "refractive_index_at_589_nm": 1.8, "refractive_index_at_589_nm_by_polarisation": {"across c": 1.83, "along c": 1.75}, "birefringence_at_long_wavelengths": 0.072, "birefringence_at_589_nm": 0.076, "abbe_number": 46, "onset_of_direct_absorption_at_1_per_μm_eV": 5.08, "onset_above_band_gap_eV": 0.54, "onset_of_direct_absorption_at_10_per_μm_eV": 5.51, "direct_absorption_at_589_nm_per_μm": 0, "efficiency_of_an_ideal_solar_cell_0.5_μm_thick_by_direct_absorption_percent": 0.0}, "structure": {"cell": {"a": 5.609, "c": 10.102}, "sites": [["Sr", "2b", 0, 0, 0], ["Dy", "2c", "1/3", "2/3", 0.25], ["I", "2d", "2/3", "1/3", 0.25], ["O", "12i", 0.0503, 0.3967, 0.6442]], "relaxed_in": "r²SCAN", "starting_structure": "a calculated one from the Alexandria database"}, "ground_state": {"method": "r²SCAN", "program": "our DFT code", "energy_above_hull_meV_per_atom": 0, "magnetic_order_without_4f_moments": "none"}, "notes_on_the_results": {"notes": ["Every transition is moved up by 1.17 eV, which makes the least direct gap 4.63 eV, as in HSE06. The band gap in HSE06 is 4.53 eV, and without phonons nothing is absorbed between the two.", "The transition across r²SCAN's least direct gap, at Γ, is forbidden or nearly so: its Kane energy 2|p|²/m is under 0.01 eV. The first transition at that point whose mean Kane energy is 1 eV or more lies 0.62 eV higher.", "Direct absorption that is under 1 per μm, but can still matter in a thick piece, begins at the least direct gap of 4.63 eV.", "Some polarisation reaches 1 per μm at 5.01 eV, and at 5.14 eV all of them do, a spread of 0.13 eV. By axis, it is first reached at 5.14 eV across c and 5.01 eV along c.", "Up to 12 eV, the mean ε₂, smoothed by 0.1 eV, has peaks of 1.7 at 6.1 eV and 9.8 at 10.8 eV.", "The onsets share the error of HSE06's gap. In our tests on crystals other than halides to which it gave 4 to 6 eV, HSE06 missed 14 measured band gaps by 0.4 eV on average, nearly always too narrow, and 28 edges of absorption by as much, either way."]}, "run_times": {"this_property": ["Our DFT code, HSE06 single point (18 atoms, 32 k-points): 28 s on 16 vCPUs (Intel Xeon).", "Our DFT code, r²SCAN single point with independent-particle optics (18 atoms, 75 k-points, 152 bands, k·p interpolation between the k-points): 1.8 min on 4 vCPUs (Intel Xeon).", "Our DFT code, r²SCAN single point with independent-particle optics (18 atoms, 75 k-points, 1 k-point for the optics, 50 empty bands): 28 s on 4 vCPUs (Intel Xeon).", "Together these used 16 vCPU-minutes."]}}